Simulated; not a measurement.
{"formula": "C16H6O8Pb2", "space_group": "C2/m", "property": "point defect", "of": {"defect": "Pb vacancy"}, "method": {"name": "HSE06 supercell at one k-point, with the atoms held where r²SCAN+rVV10 left them after a search in PBEsol, and corrected for its size", "program": "VASP 6.6.1, with our DFT code for the band gap and the permittivities, and pydefect 0.10.1 for the correction"}, "notes": ["Charges from +2 to −2 were calculated, in a supercell of 96 atoms whose images lie 9.5 Å apart. There, at one mean-value k-point, away from Γ, VASP relaxed 17 defect structures with PBEsol, and then, with r²SCAN+rVV10, the best at each charge that the defect held. A relaxation stops, often at its first step in the second functional, once it is predicted to gain under 4 meV more in the first or 8 meV in the second, and that gain is counted. One that runs out of steps may have up to 50 meV left. The size correction (after Kumagai and Oba) uses a static permittivity of 5.8 to 9.5 by axis.", "VASP then ran HSE06 on three of the defect's structures and on the perfect cell, with the atoms held. Those are the states that were stable in r²SCAN or might become so, and the hybrid hasn't tested any other charge. The valence-band top is the perfect cell's highest level, moved by r²SCAN's step from its k-point to the true top, and the gap of 3.3 eV is HSE06's by our DFT code. These values leave out spin–orbit coupling, which hardly changes the ground state's gap.", "Only the nearest neighbours are listed, so longer bonds may be left out.", "In such a compound of Pb, HSE06's gap may be too wide as well as too narrow, and the levels' depths err with it.", "The remaining notes are on the crystal's structure and ground state.", "The gap in r²SCAN+rVV10 is typically 20 to 30% too narrow, by our tests."], "caution": "Some of these results are doubtful; see the notes after them.", "values": {"host_band_gap_eV": 3.25, "stable_charges": null, "transition_levels": [{"charges": "+1/0", "above_valence_band_eV": null, "below_conduction_band_eV": null}, {"charges": "0/-1", "above_valence_band_eV": null, "below_conduction_band_eV": null}, {"charges": "-1/-2", "above_valence_band_eV": null, "below_conduction_band_eV": null}]}, "structure": {"cell": {"a": 9.13, "b": 18.686, "c": 4.608, "beta": 117.89}, "sites": [["Pb", "4g", 0, 0.2254, 0], ["H", "4i", 0.113, 0, 0.396], ["H", "8j", 0.0911, 0.3847, 0.7246], ["C", "4i", 0.1986, 0, 0.6556], ["C", "4i", 0.4344, 0, 0.3263], ["C", "8j", 0.1305, 0.4361, 0.8449], ["C", "8j", 0.1889, 0.1323, 0.6407], ["C", "8j", 0.2466, 0.4358, 0.1757], ["O", "8j", 0.1202, 0.1274, 0.3308], ["O", "8j", 0.2047, 0.1908, 0.7917]], "relaxed_in": "r²SCAN+rVV10", "starting_structure": "a measured one from the Crystallography Open Database"}, "ground_state": {"method": "r²SCAN+rVV10", "program": "our DFT code", "energy_above_hull_meV_per_atom": 172, "magnetic_order": "none"}, "notes_on_the_results": {"notes": ["As the Fermi level rises through the gap, the defect's charge seems to go from +1 to 0, then −1, then −2. (+1/0) isn't settled, and came out 0.07 eV above the valence-band top and 3.18 eV below the conduction-band bottom. (0/−1) isn't settled: at a charge of −1, its hole might trap itself in so polar a crystal, and no distortion that would trap it was calculated. The charge of 0 may not be stable at all, since the state at a charge of −1 may lie lower. (−1/−2) isn't settled: at a charge of −1, its hole might trap itself in so polar a crystal, and no distortion that would trap it was calculated. Whatever that state's energy, the charges 0 and −2 cross 0.23 eV above the valence-band top and 3.02 eV below the conduction-band bottom.", "Counting from the valence-band top, the study from r²SCAN+rVV10's energies, in the same gap, has (0/−1) not settled; (−1/−2) not settled. Not all of that study's levels are settled.", "At a charge of 0, one O atom nearby moves 2.5 Å, and then has 2 C at 1.31 to 1.54 Å, while one other O atom moves 2.4 Å, and 5 atoms have between them formed 2 C–O bonds of 1.31 to 1.47 Å and 1 O–O bond of 1.49 Å. At a charge of +1, with one unpaired electron and 75% of the atoms' spin on one O, one O atom nearby moves 2.2 Å, into the empty site, and then has 1 O at 1.34 Å, and 4 atoms have between them formed 1 O–O bond of 1.34 Å and 1 C–O bond of 1.40 Å. At a charge of −2, one O atom nearby moves 3.5 Å, and then has 1 C at 1.26 Å, while 2 other O atoms move 2.4 to 3.4 Å, and 4 atoms have between them formed 2 C–O bonds of 1.23 to 1.26 Å.", "At a charge of +1, HSE06 leaves a force of 1.4 eV/Å, net of any in the perfect cell, on an atom, so that state might gain up to some tenths of an eV by relaxing.", "At a charge of 0 at least one starting structure didn't settle, or rearranged the whole cell, and is left out.", "The study in r²SCAN has these doubts, which the hybrid hasn't tested. Two or more of the vacancy's holes can bond the anions around it in many ways, and the search began from few of those. In our tests on cations' vacancies a wider one lowered some states by over 1 eV, and changed the stable charges of 25 of 38, mostly by adding a positive one low in the gap. So at the charges that hold that many holes the energy may be too high, and a stable charge or a level may be missing or wrong."], "on_the_method": {"known_error": "This sort of defect wasn't checked systematically, but donors' levels deeper than 0.1 eV were 0.3 eV from measured ones on average, and anion vacancies' 0.5 eV."}}, "run_times": {"this_property": ["Our DFT code, r²SCAN single point (32 atoms, 36 k-points): 16 s on 4 vCPUs (AMD EPYC).", "Our DFT code, r²SCAN single point (32 atoms, 120 k-points): 10 s on 16 vCPUs (AMD EPYC).", "Our DFT code, r²SCAN single point with band energies, 3 runs (32 atoms, 36 k-points): from 9 s (bands at 33 k-points) to 14 s (bands at 99 k-points) on 16 vCPUs (AMD EPYC), summing to 32 s.", "Our DFT code, HSE06 single point with band energies (32 atoms, 36 k-points, bands at 1 k-point): 2.1 min on 16 vCPUs (AMD EPYC).", "Our DFT code, r²SCAN single point with band energies (32 atoms, 63 k-points, bands at 4 k-points): 6 s on 16 vCPUs (AMD EPYC).", "Our DFT code, r²SCAN DFPT Γ-point phonons, permittivity and Born charges with their ground state (32 atoms, 54 k-points, further k-points of its own for the field's response): 73 s on 16 vCPUs (AMD EPYC).", "pydefect, finite-size charge corrections, 20 runs: 2 to 4 s each on 4 vCPUs, summing to 51 s.", "Its runs, timed or not, include those on the perfect crystal, and the semilocal search for the defect's structures."]}}